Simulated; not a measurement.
{"material": "amorphous Si₅₈B₃₆Zr₆ oxide", "family": "silicate glasses and oxynitrides", "design": {"base": "Si", "second": "B", "second_percent": 36, "third": "Zr", "third_percent": 6, "fourth": null, "fourth_percent": 0, "nitrogen": 0}, "nominal_atomic_percent": {"B": 12.77, "O": 64.54, "Si": 20.57, "Zr": 2.13}, "method": "The learned potential PET-MAD-S 1.6 cooled 6 melts of about 99 atoms (starting temperature 4300 to 4500 K) at 120 K/ps, with its pressure corrected to DFT's, to 45% of their starting temperature, and then to 300 K in a few ps. r²SCAN+rVV10 then relaxed each glass's atoms and volume at 0 K. Springs kept the hot anions from pairing. So fast a quench leaves more disorder than a real glass has, and the composition may really crystallise or unmix. VASP then calculated the cells in r²SCAN+rVV10 at one k-point, without spin. A cell counts as relaxed if no force is over 0.15 eV/Å. A learned potential proposes how the ions follow a strain or a field, and directions in which it slides are pinned. That can leave one cell's modulus a fifth too high. The moduli are Voigt's averages, an upper bound. Neighbours are counted within 1.32 times the cation's usual distance to its three nearest anions, and their means are over the cations. The mean bond length averages each kind of bond's median. The formation energy is from the elements' crystals and molecules, whose runs had their own cutoff and k-meshes, with no correction. The electrons' responses are plain r²SCAN's. The spectrum is of independent electrons on a finer mesh, with the empty bands raised by HSE06's shift. Tauc's line is fitted where α is 30,000 to 100,000 per cm, and no gap is given where it ends well below the cells' lowest transitions. The index is at 633 nm, from ε∞ in a finite field, with that spectrum's dispersion.", "check_against_measurements": {"summary": "Against measurements on dense films and bulk glasses of oxides and oxynitrides, this method's mean error, and its root-mean-square error in a change, were: density 1% low and 5% (45 cases); Young's modulus 18% low and 21% (29 cases); index 1% high and 3% (34 cases); dielectric constant κ 3% low and 37% (76 cases); Tauc gap 13% low and 23% (31 cases, and 1 with no value). Over amorphous materials of all sorts, they were 1% high and 2% for 50 bond lengths, and 1% high and 13% for 53 coordination numbers. No formation energy or thermal conductivity was compared.", "properties": {"density": {"bar": "met", "least_change_taken_as_resolved": "12%"}, "Young's modulus": {"bar": "missed, with an error in a change of 21% (23% among films), against a bar of 11% and 64% for predicting no change", "least_change_taken_as_resolved": "26%"}, "refractive index": {"bar": "missed, with an error in a change of 4.1% among films, against a bar of 3.5% and 19% for predicting no change", "least_change_taken_as_resolved": "7%"}, "dielectric constant κ": {"bar": "missed, with an error in a change of 37% (45% among films), against a bar of 15% and 90% for predicting no change", "least_change_taken_as_resolved": "57%"}, "Tauc gap": {"bar": "missed, with an error in a change of 23%, against a bar of 9% and 39% for predicting no change", "least_change_taken_as_resolved": "26%"}, "mean bond length": {"bar": "missed, with an error in a change of 2.7% among films, against a bar of 2% and 22% for predicting no change", "least_change_taken_as_resolved": "4%"}, "mean coordination number": {"bar": "missed, with an error in a change of 13% (15% among films), against a bar of 10% and 69% for predicting no change", "least_change_taken_as_resolved": "17%"}}}, "density_g_per_cm3": {"mean": 2.245, "standard_error": 0.05, "cells": 6}, "youngs_modulus_gpa": {"mean": 42.455, "standard_error": 3.421, "cells": 6}, "refractive_index": {"mean": 1.502, "standard_error": 0.015, "cells": 4}, "static_dielectric_constant": {"mean": 4.193, "standard_error": 0.156, "cells": 4}, "tauc_gap_ev": {"mean": 6.28, "standard_error": 0.378, "cells": 4}, "mean_coordination": {"mean": 3.662, "standard_error": 0.006, "cells": 6}, "mean_bond_length_angstrom": {"mean": 1.57, "standard_error": 0.003, "cells": 6}, "formation_energy_ev_per_atom": {"mean": -2.852, "standard_error": 0.005, "cells": 6}, "reuss_lower_bound_on_youngs_modulus_gpa": 25.556, "neighbours": {"B": {"O": {"number": 2.974, "median_distance_angstrom": 1.367}}, "O": {"B": {"number": 0.592, "median_distance_angstrom": 1.367}, "Si": {"number": 1.277, "median_distance_angstrom": 1.617}, "Zr": {"number": 0.144, "median_distance_angstrom": 1.984}}, "Si": {"O": {"number": 4.0, "median_distance_angstrom": 1.617}}, "Zr": {"O": {"number": 4.583, "median_distance_angstrom": 1.984}}}, "spectrum": {"note": "Near and below the gap it includes the defect states that so fast a quench leaves.", "photon_energy_ev": [5.3, 5.8, 6.3, 6.8, 7.3, 7.8, 8.3, 8.8, 9.3], "epsilon_2": [0.0, 0.0, 0.001, 0.084, 0.231, 0.465, 0.447, 0.551, 0.774]}, "notes_on_the_results": {"remarks": ["HSE06's highest filled and lowest empty levels at Γ, which may be a defect's, lie 6.16, 7.25, 6.63, 6.75 eV apart in the cells. It puts the six levels on each side of the gap 1.24 eV further apart, on average, than r²SCAN does.", "Tauc's line is fitted to the cells' mean r²SCAN spectrum of independent electrons, raised by that much, where α is 30,000 to 100,000 cm⁻¹. α first reaches 10,000 cm⁻¹ at 6.75 eV and 100,000 cm⁻¹ at 7.80 eV.", "The cells' own indices are 1.486, 1.536, 1.467, 1.518, and those cells' mean density is 2.270 g/cm³."]}, "run_times": ["melt and quench on the learned potential PET-MAD-S 1.6 (with VASP's single points, to correct its pressure), 6 runs (96 to 104 atoms): 6,423 to 8,029 s each on 4 vCPUs (AMD EPYC).", "r²SCAN+rVV10 relaxation in VASP, 6 runs (96 to 104 atoms): 224 to 1,095 s each on 16 vCPUs (AMD EPYC, Intel Xeon).", "r²SCAN response to a field in VASP, 4 runs (96 to 104 atoms): 953 to 1,953 s each on 16 vCPUs (AMD EPYC, Intel Xeon).", "r²SCAN response to a field in VASP (again, by damped steps, as the Born charges had missed their sum rule), 4 runs (96 to 104 atoms): 841 to 2,692 s each on 16 vCPUs (AMD EPYC, Intel Xeon).", "r²SCAN+rVV10 force constants in VASP, 4 runs (96 to 104 atoms): 368 to 4,796 s each on 16 vCPUs (AMD EPYC, Intel Xeon).", "r²SCAN+rVV10 elastic constants in VASP, 6 runs (96 to 104 atoms): 747 to 1,231 s each on 16 vCPUs (AMD EPYC).", "HSE06 levels in VASP, 4 runs (96 to 104 atoms): 94 to 221 s each on 16 vCPUs (AMD EPYC, Intel Xeon).", "r²SCAN optical spectrum in VASP, 4 runs (96 to 104 atoms): 327 to 722 s each on 16 vCPUs (AMD EPYC, Intel Xeon)."]}